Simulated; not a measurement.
{"formula": "SrZnBi2", "space_group": "I4/mmm", "property": "shifts of the vibrations at Γ with pressure", "method": {"name": "harmonic modes at Γ, from force constants by displacements in r²SCAN+rVV10, in cells with 2% less and more volume, with the shape and atoms relaxed", "program": "The DFT code, with our own scripts for the modes and their slopes", "known_error": "In our only test on a metal, Sb, the slope was nearly twice the measured one, while in 14 insulators without moments, half of 62 measured slopes, all under 10 cm⁻¹ per GPa, were met within 0.4."}, "notes": ["A Grüneisen parameter is −d ln ν/d ln V, and a slope is that times the frequency over the bulk modulus, both at zero pressure and 0 K.", "A line whose frequency is imaginary or zero is given no shift.", "Under 50 cm⁻¹ neither a Grüneisen parameter nor a slope counts as a value, since a small error in the forces can change them much.", "In our tests, two codes' Grüneisen parameters differed by up to 0.15 for lines above 170 cm⁻¹, and mostly by up to 0.4 for those from 90 to 150, and none under 90 was compared. For a line near 90 cm⁻¹ that pressure softens fast, they were −5.9 and −4.4.", "A negative frequency is an imaginary one.", "The k-points can move a metal's low modes far: in our tests a denser mesh raised one by half in one metal, and made a large imaginary one real in another.", "The vibrations are calculated without spin–orbit coupling, which can shift them with such heavy atoms."], "caution": "Some of these results are doubtful; see the notes after them.", "structure": {"cell": {"a": 4.539, "c": 22.73}, "sites": [["Sr", "4e", 0, 0, 0.1188], ["Zn", "4d", 0, 0.5, 0.25], ["Bi", "4c", 0, 0.5, 0], ["Bi", "4e", 0, 0, 0.3258]], "relaxed_in": "r²SCAN+rVV10", "starting_structure": "a calculated one from the Materials Project"}, "values": {"highest_mode_slope_cm-1_per_GPa": null, "highest_mode_gruneisen_parameter": null, "least_gruneisen_parameter_of_modes_from_50_cm-1": null, "modes": [{"frequency_cm-1": -29, "symmetry": "Eu", "allowed_in": "infrared", "gruneisen_parameter": null, "slope_cm-1_per_GPa": null, "kinetic_energy_and_motion": "Bi 98%"}, {"frequency_cm-1": 37, "symmetry": "Eg", "allowed_in": "Raman", "gruneisen_parameter": null, "slope_cm-1_per_GPa": null, "kinetic_energy_and_motion": "Bi 63%, Sr 22%"}, {"frequency_cm-1": 41, "symmetry": "Eu", "allowed_in": "infrared", "gruneisen_parameter": null, "slope_cm-1_per_GPa": null, "kinetic_energy_and_motion": "Bi 87%"}, {"frequency_cm-1": 45, "symmetry": "A2u", "allowed_in": "infrared", "gruneisen_parameter": null, "slope_cm-1_per_GPa": null, "kinetic_energy_and_motion": "Bi 82%"}, {"frequency_cm-1": 48, "symmetry": "B2u", "allowed_in": "neither Raman nor infrared", "gruneisen_parameter": null, "slope_cm-1_per_GPa": null, "kinetic_energy_and_motion": "Bi 100%"}, {"frequency_cm-1": 88, "symmetry": "A1g", "allowed_in": "Raman", "gruneisen_parameter": null, "slope_cm-1_per_GPa": null, "kinetic_energy_and_motion": "Bi 99%"}, {"frequency_cm-1": 91, "symmetry": "Eu", "allowed_in": "infrared", "gruneisen_parameter": null, "slope_cm-1_per_GPa": null, "kinetic_energy_and_motion": "Zn 50%, Sr 45%; stretches Zn–Bi"}, {"frequency_cm-1": 93, "symmetry": "Eg", "allowed_in": "Raman", "gruneisen_parameter": null, "slope_cm-1_per_GPa": null, "kinetic_energy_and_motion": "Sr 60%, Zn 37%"}, {"frequency_cm-1": 110, "symmetry": "Eu", "allowed_in": "infrared", "gruneisen_parameter": null, "slope_cm-1_per_GPa": null, "kinetic_energy_and_motion": "Sr 38%, Bi 37%, Zn 25%; stretches Zn–Bi"}, {"frequency_cm-1": 112, "symmetry": "A1g", "allowed_in": "Raman", "gruneisen_parameter": null, "slope_cm-1_per_GPa": null, "kinetic_energy_and_motion": "Sr 99%"}, {"frequency_cm-1": 114, "symmetry": "A2u", "allowed_in": "infrared", "gruneisen_parameter": null, "slope_cm-1_per_GPa": null, "kinetic_energy_and_motion": "Sr 71%, Bi 26%"}, {"frequency_cm-1": 120, "symmetry": "B1g", "allowed_in": "Raman", "gruneisen_parameter": null, "slope_cm-1_per_GPa": null, "kinetic_energy_and_motion": "Zn 100%; stretches Zn–Bi"}, {"frequency_cm-1": 128, "symmetry": "Eg", "allowed_in": "Raman", "gruneisen_parameter": null, "slope_cm-1_per_GPa": null, "kinetic_energy_and_motion": "Zn 48%, Bi 35%, Sr 17%; stretches Zn–Bi"}, {"frequency_cm-1": 166, "symmetry": "A2u", "allowed_in": "infrared", "gruneisen_parameter": null, "slope_cm-1_per_GPa": null, "kinetic_energy_and_motion": "Zn 76%, Bi 19%; stretches Zn–Bi"}], "bulk_modulus_GPa": 37, "percent_change_of_axes_for_1_percent_of_volume": {"a": 0.19, "c": 0.62}}, "ground_state": {"method": "r²SCAN+rVV10", "program": "dft", "energy_above_hull_meV_per_atom": 18, "magnetic_order": "none"}, "notes_on_the_results": {"notes": ["If it's really a metal, free electrons largely hide the infrared lines.", "An imaginary frequency means that in r²SCAN+rVV10 the crystal would distort along that vibration. Moving the atoms along the vibration at 29i cm⁻¹ would lower the space group to Imm2 or Fmm2, or further, depending on how its components are combined.", "No shift counts as a value, since the structure is unstable as calculated.", "Its harmonic spectrum, by frozen waves, has a mode of 25i cm⁻¹ at Γ, so the crystal may distort at 0 K, and all of this is for the undistorted structure.", "The remaining notes are on the crystal's structure and ground state.", "Spin–orbit coupling takes the ground state's density of states at the Fermi level from 0.16 to 0.19 per eV per atom."]}, "run_times": {"this_property": ["r²SCAN+rVV10 relaxation in a fixed cell, 5 runs (8 atoms, 512 k-points): from 8 s (1 step) to 20 s (3 steps) on 16 vCPUs, summing to 69 s.", "r²SCAN+rVV10 finite-difference Γ-point phonons with their ground state, 3 runs (8 atoms, 512 k-points): 4.3 to 5.0 min each on 16 vCPUs (AMD EPYC), summing to 14 min.", "Together these used 4.1 vCPU-hours."]}}